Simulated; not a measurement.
{"title": "Selective deposition: a molecule's loss from a full layer of BuPO₃H₂ [butylphosphonic acid] on bare TiN(100), by H₂O [water]", "notation": "A star marks what is bound to the surface. Where an atom or a bond is called the face's, it may be the layer's.", "scope": "Only a few sorts of loss were searched, and “the by-product” is whatever leaves the layer. The co-reactant has to react within the layer. Any that splits elsewhere on the metal and diffuses in is left out. No other isomer of what leaves was searched.", "series": [{"series": "Selective deposition: a molecule's loss from a layer of BuPO₃H₂ [butylphosphonic acid] on each surface, by H₂O [water]", "what_changes": "the surface"}, {"series": "Selective deposition: a molecule's loss from a layer of each inhibitor on bare TiN(100), by H₂O [water]", "what_changes": "the inhibitor"}, {"series": "Selective deposition: a molecule's loss from a layer of BuPO₃H₂ [butylphosphonic acid] on bare TiN(100), by each co-reactant", "what_changes": "the co-reactant"}], "method": {"slab": "The slab was cut from the bulk crystal, with 4 atomic layers. The lowest 2 are held at the bulk's places. Its pattern was then repeated in a wider cell. It carries a layer of PC₄H₁₀O₃ from BuPO₃H₂, held by O–Ti bonds (BuPO₃H₂ → PC₄H₁₀O₃* + ½ H₂), with 10 in the cell, or 5.6 per nm². Learned potentials proposed that packing, and it's full by our own criterion. For each sort of loss up to three molecules were tried, from the half that the potential finds better held (or the nearest pairs, for a disulfide), and the easiest is given. A weaker one may go sooner, and the last ones later. For this record DFT relaxed all but the 80 held atoms of the slab's 340 (Ti₈₀P₁₀C₄₀H₁₀₀N₈₀O₃₀), in a periodic cell of 13.36 by 13.36 Å at 90° (1.78 nm²) that is 30 Å high.", "dft": "Plane-wave PAW DFT, with a cutoff of 540 eV (around which the plane waves fade out), a 2×2 mesh of k-points shifted from Γ by 0.5 and 0.5 of a step, Gaussian smearing of 0.2 eV and a dipole correction. Each gas is one molecule in a box, at the same cutoff. Structures were converged on r²SCAN+rVV10's own forces, to 0.03 eV/Å unless a doubt says otherwise, by our optimiser, in which a learned potential only chooses the next point. Each energy is then a single point with a search for lower electronic states, magnetic ones included. The values in optB88-vdW, rev-vdW-DF2 and RPBE are such single points on r²SCAN+rVV10's structures, and not those methods' own minima or saddles. RPBE has no dispersion term, so can put a state that dispersion binds, as it does a large adsorbed molecule, far too high.", "search_for_poses": "The bound state is the lowest unreacted one that the searches for reactions met, so only places near the reacting sites were tried.", "search_for_reactions": "The sorts of reaction were chosen by rule, from the molecule's groups and the face's sites. Each was searched with the potential PET-MAD (PET-MAD-S 1.6, learned from r²SCAN without spin), with D3(BJ) added, from many docked starts at a few sites of each kind, by climbing from half-made bonds and by driving them. DFT followed the likeliest paths of the likeliest sorts, going by their tops and by how firmly their products are held. A product is its own path's, and a lower one may lie at another site. A saddle has a negative curvature in DFT, and was followed down on both sides. No barrier was searched for between the gas, the bound state and a path's own start. A lower path, or another reaction altogether, may exist.", "warnings": "The optimiser's points go through the program's interface for dynamics, which can warn of a trajectory's energy whenever the search jumps to an unrelated structure. A real change of electronic state at a given structure shows against its single point, and is then listed as a doubt.", "states": "All of these are r²SCAN+rVV10's, unless a key names another method. An atom's number is its place in the cell, and a bonded neighbour is any atom within about 1.3 times the sum of the covalent radii, which at a saddle can be a mere contact. Energies count from the surface before the step, with any arriving gas far away. An imaginary wavenumber is from DFT's curvature along a direction that the optimiser's model gave, so its size is a lower limit. Where a molecule has no bound empty level, its LUMO is a state of its box. The dipole is the whole cell's, and is positive where its positive end is on top. Lists of vibrations hold the other atoms still, and so can give a smaller imaginary one. Positions are those of the molecule and the atoms that hold it, with the vacuum along +z."}, "known_errors": ["This method's transition states missed our check against measurements: r²SCAN+rVV10 put 18 of 19, mostly of small molecules on silicon and metals, lower against the gas than experiments do, and was off by 0.38 eV on average (76% of their mean size, or 3.7 decades in a rate at 250 °C), and rev-vdW-DF2 by 0.30 eV (59%). A second check judged r²SCAN+rVV10's mean errors by pass marks that we fixed beforehand. Its measurements are mostly of small molecules, and its desorptions mostly of weakly bound ones, near 200 K. The 55 free-energy barriers to desorption from metals were 22% off, mostly too high, which passes, but is no better than guessing one value for all (rev-vdW-DF2 was 30% off, mostly too low, and misses). Without Au and Ag r²SCAN+rVV10's error is 32%, which would miss. The 31 on bare oxides and graphite were 18% off, which passes (rev-vdW-DF2 was 29% off, and misses). The 20 prefactors of desorption were 1.5 decades off, mostly too high, which only just passes, but is no better than guessing one value for all. The 16 free-energy barriers to a first reaction on metals were 26% off, mostly too low, which misses (rev-vdW-DF2 was 26% off, mostly too low, and misses). The 14 free-energy barriers to a layer's decomposition on metals were 51% off, mostly too high, which misses, and is no better than guessing one value for all (rev-vdW-DF2 was 50% off, and misses). The worst was four times too high, in a perfect layer that left its fragments no free site, and 3 more layers gave no value. The 10 chances that a precursor reacts at a collision were 4.2 decades off, too high in 8, which misses, and is no better than guessing one value for all (rev-vdW-DF2 was 4.0 decades off, too high in 8, and misses). About half of those references are our estimates from the dose that saturates a face, whereas the calculation is for its best site. The 12 chances that H₂ or CH₄ reacts at a collision with a metal were 1.6 decades off, too high in 12, which passes (rev-vdW-DF2 was 1.0 decades off, too high in 10, and passes). The 43 full layers' densities were 27% off, which misses. On metals the outcome was right for 42 of 43 molecules that react on heating, and 18 of 27 that leave whole, which misses. Another 5 of its slowest cases hadn't ended. No rate was checked for a precursor of Mo, Ru or Hf, on a native oxide, or for any precursor on a layer.", "Outside the rates, energies are electronic ones, extrapolated to no smearing, with no zero-point, thermal or entropy terms and no spin–orbit coupling. They hold for this slab and coverage, and the slab's size wasn't varied for this case.", "The layer is one small, perfect patch, and its neighbours' rearranging adds noise to every energy. A molecule beside a gap, a step or an earlier loss may go much sooner. One that has made further bonds to the face or to its neighbours, which this layer leaves out, may go much later.", "These are calculated steps on ideal slabs, and no forecast of whether or where a film grows, even where the methods agree. A rule that we built on such steps called 22 of 50 published cases of selective deposition rightly (44%), where always saying “no selectivity” gets 25."], "doubts": ["Some of these results are doubtful; see the notes after them."], "binding": {"value": {"quantity": "adsorption energy, which is negative where it binds. With its sign turned it's the barrier to desorption, if none lies in the way of adsorption", "eV": {"r²SCAN+rVV10": -0.15, "optB88-vdW": -0.16, "rev-vdW-DF2": -0.12, "RPBE": 0.06}, "agreement": "The slab's 3 methods with dispersion agree on the sign, and span 0.04 eV, or 27% of r²SCAN+rVV10's value. RPBE, without dispersion, has the opposite sign to r²SCAN+rVV10."}, "held_by": "no bond or hydrogen bond, going by distances", "shortest_distances_Å": {"its H to the face's C": 2.49}, "states": {"the surface alone": {"bonded_neighbours_Å": {"C161": "H171 1.09, H170 1.09, H169 1.09, C162 1.52", "H171": "C161 1.09"}, "bader_charges_e": {"C161": 0.04, "H171": -0.02}, "work_function_eV": 3.18, "dipole_e_Å": -0.7}, "the free molecule": {"bonded_neighbours_Å": {"O341": "H342 0.96, H343 0.96", "H343": "O341 0.96"}, "bader_charges_e": {"O341": -1.13, "H343": 0.57}, "homo_lumo_gap_eV": {"r²SCAN+rVV10": 7.22}}, "the bound molecule": {"bonded_neighbours_Å": {"C161": "H170 1.09, H171 1.09, H169 1.10, C162 1.52", "H171": "C161 1.09", "O341": "H342 0.96, H343 0.96", "H343": "O341 0.96"}, "bader_charges_e": {"C161": 0.03, "H171": -0.03, "O341": -1.15, "H343": 0.57, "sum over the atoms from the gas": 0.0}, "work_function_eV": 2.99, "dipole_e_Å": -0.51}}, "vibrations": {"method": "r²SCAN+rVV10, harmonic, with imaginary wavenumbers written as negative", "moving_atoms": "H2O", "zero_point_energy_less_the_reactants_eV": 0.03, "wavenumbers_per_cm": [3893, 3783, 1635, 195, 122, 81, 76, 55, -80]}, "positions_Å": "C161 -1.97 4.38 20.26; C162 -1.10 4.43 19.01; H169 -2.13 5.38 20.67; H170 -2.96 3.97 20.03; H171 -1.53 3.74 21.03; O341 0.58 5.67 22.11; H342 0.54 5.61 23.07; H343 -0.25 5.29 21.81"}, "notes_on_the_binding": ["optB88-vdW's values are less sure, since the program warned of the bound molecule (density in vacuum).", "rev-vdW-DF2's values are less sure, since the program warned of the bound molecule (density in vacuum).", "RPBE's values are less sure, since the program warned of the bound molecule (density in vacuum)."], "reactions": [{"sort": "the group's replacement by the co-reactant", "equation": "C₄H₁₀O₃P* + H₂O → BuPO₃H₂ + OH*", "reacting_bonds": {"where_the_path's_search_began": "at a Ti atom bonded to five N and one O, for the second molecule that was tried", "bonds_to_form": ["H342–O185"], "bonds_to_break": ["O341–H342"], "pairs_that_the_search_drew_together": ["O341–Ti123"], "bonds_free_to_break_or_stay": ["O184–Ti124", "O185–Ti123"]}, "outcome": "One saddle was found on the path.", "doubts": ["Some of these results are doubtful; see the notes after them."], "values": [{"quantity": "barrier, from the bound molecule to the highest saddle", "eV": {"r²SCAN+rVV10": 1.65, "optB88-vdW": 1.77, "rev-vdW-DF2": 1.75, "RPBE": 2.29}, "agreement": "The slab's 3 methods with dispersion span 0.12 eV, or 7% of r²SCAN+rVV10's value."}, {"quantity": "energy of the highest saddle, from the reactants apart", "eV": {"r²SCAN+rVV10": 1.5, "optB88-vdW": 1.61, "rev-vdW-DF2": 1.63, "RPBE": 2.35}, "agreement": "The slab's 3 methods with dispersion agree on the sign, and span 0.13 eV, or 9% of r²SCAN+rVV10's value. RPBE, without dispersion, has the same sign as r²SCAN+rVV10."}, {"quantity": "reaction energy with all the products on the surface, from the reactants apart", "eV": {"r²SCAN+rVV10": 1.06, "optB88-vdW": 1.18, "rev-vdW-DF2": 1.18, "RPBE": 1.89}, "agreement": "The slab's 3 methods with dispersion agree on the sign, and span 0.12 eV, or 11% of r²SCAN+rVV10's value. RPBE, without dispersion, has the same sign as r²SCAN+rVV10."}, {"quantity": "reaction energy with the by-product in the gas, from the reactants apart", "eV": {"r²SCAN+rVV10": 2.19, "optB88-vdW": 2.2, "rev-vdW-DF2": 1.85, "RPBE": -1.01}, "agreement": "The slab's 3 methods with dispersion agree on the sign, and span 0.35 eV, or 16% of r²SCAN+rVV10's value. RPBE, without dispersion, has the opposite sign to r²SCAN+rVV10."}, {"quantity": "desorption energy of the by-product, which includes the surface's relaxation afterwards, with no barrier searched for", "eV": {"r²SCAN+rVV10": 1.13, "optB88-vdW": 1.03, "rev-vdW-DF2": 0.66, "RPBE": -2.9}, "agreement": "The slab's 3 methods with dispersion agree on the sign, and span 0.47 eV, or 42% of r²SCAN+rVV10's value. RPBE, without dispersion, has the opposite sign to r²SCAN+rVV10."}], "notes": ["optB88-vdW's values are less sure, since the program warned of the adsorbed complex (density in vacuum).", "rev-vdW-DF2's values are less sure, since the program warned of the adsorbed complex (density in vacuum).", "RPBE's values are less sure, since the program warned of the adsorbed complex (density in vacuum)."], "states": [{"state": "the path's start", "is": "a minimum", "energy_eV": 1.08, "lengths_Å": {"H342–O185": 1.41, "O341–H342": 1.02, "O341–Ti123": 2.02, "O184–Ti124": 2.06, "O185–Ti123": 3.73}}, {"state": "the saddle", "is": "a saddle", "energy_eV": 1.5, "lengths_Å": {"H342–O185": 1.08, "O341–H342": 1.3, "O341–Ti123": 1.95, "O184–Ti124": 2.09, "O185–Ti123": 3.6}, "angles_deg": {"O341–H342–O185": 166, "Ti123–O185–H342": 26}, "imaginary_wavenumber_per_cm": 405, "bonded_neighbours_Å": {"Ti123": "O341 1.95, N103 2.11, N156 2.12, N155 2.12, N159 2.12, N158 2.14", "Ti124": "O184 2.09, N157 2.11, N156 2.11, N160 2.12, N159 2.12, N104 2.17", "O184": "P183 1.52, Ti124 2.09", "O185": "H342 1.08, P183 1.53", "O341": "H343 0.97, Ti123 1.95", "H342": "O185 1.08"}, "bader_charges_e": {"Ti123": 2.01, "Ti124": 2.01, "O184": -1.52, "O185": -1.49, "O341": -1.26, "H342": 0.65}, "work_function_eV": 3.14, "dipole_e_Å": -0.66}, {"state": "the path's end", "is": "a minimum", "energy_eV": 1.06, "lengths_Å": {"H342–O185": 1.04, "O341–H342": 1.39, "O341–Ti123": 1.97, "O184–Ti124": 2.11, "O185–Ti123": 3.73}, "bonded_neighbours_Å": {"Ti123": "O341 1.97, N103 2.10, N158 2.11, N159 2.12, N155 2.12, N156 2.13", "Ti124": "N157 2.10, N156 2.11, N160 2.12, N159 2.12, N104 2.16, O184 2.11", "O184": "P183 1.51, Ti124 2.11", "O185": "H342 1.04, P183 1.54", "O341": "H343 0.97, Ti123 1.97", "H342": "O185 1.04"}, "bader_charges_e": {"Ti123": 2.0, "Ti124": 2.0, "O184": -1.52, "O185": -1.47, "O341": -1.26, "H342": 0.65}, "work_function_eV": 3.12, "dipole_e_Å": -0.64}, {"state": "the surface after the step", "is": "a minimum", "lengths_Å": {"O341–Ti123": 1.93}, "bonded_neighbours_Å": {"Ti123": "O341 1.93, N158 2.09, N159 2.11, N155 2.13, N156 2.13, N103 2.19", "Ti124": "N104 1.97, N160 2.09, N157 2.09, N156 2.10, N159 2.11", "O341": "H343 0.97, Ti123 1.93"}, "bader_charges_e": {"Ti123": 2.04, "Ti124": 1.89, "O341": -1.23}, "work_function_eV": 3.24, "dipole_e_Å": -0.75}, {"state": "the leaving gas", "is": "a molecule of PC₄H₁₁O₃", "lengths_Å": {"H342–O185": 0.96}, "bonded_neighbours_Å": {"O184": "P183 1.47", "O185": "H342 0.96, P183 1.60", "H342": "O185 0.96"}, "bader_charges_e": {"O184": -1.54, "O185": -1.4, "H342": 0.61}, "homo_lumo_gap_eV": {"r²SCAN+rVV10": 6.8}}], "vibrations_at_its_top": {"method": "r²SCAN+rVV10, harmonic, with imaginary wavenumbers written as negative", "moving_atoms": "C4H14O6P", "zero_point_energy_less_the_reactants_eV": 0.05, "wavenumbers_per_cm": [3599, 3511, 3201, 3144, 3137, 3088, 3079, 3060, 3037, 3016, 3007, 3001, 2963, 1912, 1536, 1497, 1489, 1483, 1472, 1432, 1395, 1373, 1336, 1321, 1305, 1240, 1227, 1214, 1157, 1117, 1107, 1104, 1101, 1075, 1061, 1052, 1012, 968, 955, 922, 902, 895, 882, 837, 789, 771, 730, 721, 608, 570, 509, 469, 460, 453, 423, 399, 384, 344, 338, 330, 320, 271, 262, 251, 221, 217, 171, 160, 143, 131, 122, 113, 81, 52, -403]}, "positions_Å": {"the saddle": "N103 12.02 9.35 10.25; N104 14.70 10.69 10.29; Ti123 12.00 9.36 12.36; Ti124 14.70 10.70 12.46; N155 10.00 10.01 12.23; N156 12.70 11.36 12.35; N157 15.38 12.69 12.30; N158 11.33 7.33 12.25; N159 14.02 8.69 12.36; N160 16.71 10.04 12.31; C179 12.99 9.27 20.78; C180 14.09 9.52 19.76; C181 13.57 10.02 18.42; C182 14.71 10.21 17.41; P183 14.05 10.38 15.75; O184 14.84 10.81 14.53; O185 13.51 8.95 15.60; O186 12.88 11.43 15.94; H187 12.42 10.18 20.99; H188 12.28 8.52 20.40; H189 13.39 8.90 21.72; H190 14.65 8.59 19.60; H191 14.81 10.24 20.17; H192 12.85 9.28 18.03; H193 13.01 10.95 18.56; H194 15.37 11.01 17.71; H195 15.29 9.30 17.39; H196 12.97 12.17 15.28; O341 11.59 9.24 14.26; H342 12.68 8.97 14.91; H343 10.73 8.80 14.39", "the surface after the step": "N103 12.03 9.35 10.25; N104 14.70 10.69 10.23; Ti123 12.04 9.34 12.44; Ti124 14.69 10.69 12.20; N155 10.02 10.00 12.26; N156 12.71 11.36 12.31; N157 15.37 12.66 12.28; N158 11.35 7.37 12.30; N159 14.03 8.69 12.30; N160 16.68 10.04 12.30; O341 12.08 9.46 14.37; H343 11.81 10.35 14.64"}, "notes_on_the_results": {"doubts": ["The path's start lies 1.23 eV above the adsorbed complex. No path up to it was converged, so a higher saddle may lie there.", "The program warned of the electronic state or energy of the adsorbed complex (density in vacuum)."]}}], "rates": {"about": "Rates are by transition-state theory, from each named method's energies on r²SCAN+rVV10's structures, with a value for each temperature. The spread is the range of the methods' logarithms. rev-vdW-DF2 and optB88-vdW are close kin, so their agreement shows little. Gases are ideal, with their translation, rigid rotation, symmetry number and spin. Calculated vibrations are r²SCAN+rVV10's harmonic ones, of the whole molecule and of the surface's light atoms that it engages. A small imaginary one counts as real, and any under 50 cm⁻¹ is raised to that. Every site is taken to cover 0.2 nm², to match the calculated one, to ignore its neighbours and to trap each molecule that strikes it while it's empty. Desorption follows from that by detailed balance. “At once” marks a constant over kT/h, about 10¹³ s⁻¹, where this theory fails and no spread is given. A reaction's rate is how fast an unreacted site is converted for good, if that were its only reaction. A layer's group that leaves as a molecule counts as lost only once it's in the gas. The rate includes the wait for a molecule, so it can't exceed the collisions, and methods that all reach that limit may still differ on the barrier. Tunnelling, other conformers and a weakly bound molecule's free gliding are left out, so the spread isn't the whole error. These are single steps on an ideal face, and not rates of growth.", "celsius": [150, 250, 350, 450], "gas_pressure_Pa": 10, "log10_collisions_with_a_site_per_second": [4.8, 4.7, 4.7, 4.7], "the_whole_molecule": {"vibrations": "calculated", "entropy_of_adsorption_J_per_mol_K_at_250_C_and_1_bar": -89, "desorption": {"log10_prefactor_per_second_at_250_C": 13.2, "arrhenius_activation_energy_eV_at_250_C": {"r²SCAN+rVV10": 0.04, "optB88-vdW": 0.05}, "log10_rate_constant_per_second": {"r²SCAN+rVV10": [12.7, 12.8, 12.9, 12.9], "rev-vdW-DF2": ["at once", "at once", 13.1, 13.1], "optB88-vdW": [12.6, 12.7, 12.8, 12.8], "spread": [null, null, 0.3, 0.3]}}, "log10_share_of_sites_taken_if_it_did_not_react": {"r²SCAN+rVV10": [-7.9, -8.1, -8.2, -8.2], "rev-vdW-DF2": [-8.3, -8.4, -8.4, -8.4], "optB88-vdW": [-7.8, -8.0, -8.1, -8.1], "spread": [0.5, 0.4, 0.3, 0.3]}}, "reactions": [{"equation": "C₄H₁₀O₃P* + H₂O → BuPO₃H₂ + OH*", "vibrations": "calculated", "over_its_transition_state_from_the_bound_molecule": {"log10_prefactor_per_second_at_250_C": 10.0, "arrhenius_activation_energy_eV_at_250_C": {"r²SCAN+rVV10": 1.6, "rev-vdW-DF2": 1.7, "optB88-vdW": 1.72}, "log10_rate_constant_per_second": {"r²SCAN+rVV10": [-9.1, -5.5, -3.0, -1.2], "rev-vdW-DF2": [-10.3, -6.4, -3.8, -1.9], "optB88-vdW": [-10.6, -6.6, -4.0, -2.1], "spread": [1.5, 1.1, 1.0, 0.9]}}, "log10_reverse_rate_constant_per_second": {"r²SCAN+rVV10": [8.1, 9.1, 9.8, 10.3], "rev-vdW-DF2": [8.1, 9.1, 9.8, 10.3], "optB88-vdW": [8.2, 9.2, 9.9, 10.4], "spread": [0.1, 0.1, 0.1, 0.1]}, "desorption_of_its_by_product": {"log10_prefactor_per_second_at_250_C": 22.2, "arrhenius_activation_energy_eV_at_250_C": {"r²SCAN+rVV10": 1.01}, "log10_rate_constant_per_second": {"r²SCAN+rVV10": [10.1, 12.4, "at once", "at once"], "rev-vdW-DF2": ["at once", "at once", "at once", "at once"], "optB88-vdW": [11.3, "at once", "at once", "at once"]}}, "log10_chance_that_a_colliding_molecule_reacts_before_it_leaves": {"r²SCAN+rVV10": [-21.9, -18.3, -15.9, -14.1], "rev-vdW-DF2": [-23.4, -19.5, -16.9, -15.0], "optB88-vdW": [-23.2, -19.4, -16.8, -14.9], "spread": [1.5, 1.2, 1.0, 0.9]}, "log10_rate_per_site_per_second": {"r²SCAN+rVV10": [-17.1, -13.6, -11.2, -9.4], "rev-vdW-DF2": [-18.6, -14.8, -12.2, -10.3], "optB88-vdW": [-18.4, -14.7, -12.1, -10.2], "spread": [1.5, 1.2, 1.0, 0.9]}}]}, "notes_on_the_results": {"doubts": ["The program warned of the electronic state or energy of the bound molecule (density in vacuum)."]}, "run_times": ["r²SCAN+rVV10 relaxation, with the learned potential PET-MAD choosing the steps, 5 runs (324 to 343 atoms): 213 to 1,316 s each on 32 vCPUs (AMD EPYC, Intel Xeon).", "r²SCAN+rVV10 single point, with a search for lower electronic states, 8 runs (324 to 343 atoms): 654 to 2,300 s each on 32 vCPUs (AMD EPYC, Intel Xeon).", "r²SCAN+rVV10 relaxation of a molecule in the DFT code, with the learned potential PET-MAD choosing the steps, 2 runs (3 to 19 atoms): 14 to 30 s each on 8 vCPUs (AMD EPYC).", "r²SCAN+rVV10 single point of a molecule in the DFT code, with a search for lower electronic states, 2 runs (3 to 19 atoms): 15 to 37 s each on 8 vCPUs (AMD EPYC).", "search for the step's paths with the learned potential PET-MAD and D3(BJ) (343 atoms): 9,575 s on 32 vCPUs (Intel Xeon).", "r²SCAN+rVV10 search for saddles and their ends in the DFT code, with the learned potential PET-MAD choosing the steps (343 atoms): 1,569 s on 32 vCPUs (AMD EPYC).", "anneals by molecular dynamics, and relaxations with a learned potential, and not DFT (324 atoms): 77 s on one shared H100.", "rev-vdW-DF2 single point of a molecule in the DFT code, with a search for lower electronic states, 2 runs (3 to 19 atoms): 9 to 57 s each on 8 vCPUs (AMD EPYC).", "optB88-vdW single point of a molecule in the DFT code, with a search for lower electronic states, 2 runs (3 to 19 atoms): 16 to 57 s each on 8 vCPUs (AMD EPYC).", "RPBE single point of a molecule in the DFT code, with a search for lower electronic states, 2 runs (3 to 19 atoms): 6 to 33 s each on 8 vCPUs (AMD EPYC).", "rev-vdW-DF2 single point, with a search for lower electronic states (340 atoms): 883 s on 32 vCPUs (Intel Xeon).", "optB88-vdW single point, with a search for lower electronic states (340 atoms): 434 s on 32 vCPUs (AMD EPYC).", "RPBE single point, with a search for lower electronic states (340 atoms): 1,969 s on 32 vCPUs (Intel Xeon).", "rev-vdW-DF2 single points on 4 structures in the DFT code, with a search for lower electronic states (343 atoms): 1,447 s on 32 vCPUs (AMD EPYC).", "optB88-vdW single points on 4 structures in the DFT code, with a search for lower electronic states (343 atoms): 2,749 s on 32 vCPUs (Intel Xeon).", "RPBE single points on 4 structures in the DFT code, with a search for lower electronic states (343 atoms): 1,581 s on 32 vCPUs (AMD EPYC).", "r²SCAN+rVV10 force constants by finite differences in the DFT code, 12 runs (324 to 343 atoms): 881 to 11,465 s each on 32 vCPUs (AMD EPYC, Intel Xeon).", "r²SCAN+rVV10 force constants by finite differences in the DFT code, 2 runs (3 to 19 atoms): 57 to 789 s each on 8 vCPUs (AMD EPYC)."]}